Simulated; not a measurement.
{"formula": "Ba4Co2S4I5", "space_group": "I4/m", "property": "refractive index and optical absorption", "method": {"name": "r²SCAN+rVV10 by independent particles, moved to HSE06's gap, without excitons, local fields, phonons or spin–orbit coupling", "program": "dft", "known_error": "We have no test on magnets, and in our tests on 54 other crystals with direct gaps over 1.2 eV, it missed the refractive index measured below the gap by 3% on average."}, "notes": ["Spin–orbit coupling, which is left out, may change the gap and this spectrum.", "HSE06 can hold up moments and open a false gap in a compound that is really a metal, as many with one d electron or a mixed valence are.", "The onsets share the error of HSE06's gap. In our tests on 44 magnetic insulators of 3d metals, HSE06 missed the measured gap, mostly an edge of absorption, by 0.7 eV on average, and was usually too wide.", "The remaining notes are on the crystal's structure and ground state.", "Without a U, the gap in r²SCAN+rVV10 of a compound with moments on an open d shell can be several times too narrow.", "r²SCAN+rVV10 can choose the wrong magnetic order, or give one to a crystal that really has none."], "caution": "Some of these results are doubtful; see the notes after them.", "structure": {"cell": {"a": 13.757, "c": 5.083}, "sites": [["Ba", "8h", 0.0577, 0.2501, 0], ["Co", "4d", 0, 0.5, 0.25], ["S", "8h", 0.0999, 0.5844, 0], ["I", "2a", 0, 0, 0], ["I", "8h", 0.2965, 0.3668, 0]], "relaxed_in": "r²SCAN+rVV10", "starting_structure": "a calculated one, made by putting other elements into a structure from the Materials Project or the Crystallography Open Database and relaxing it with the learned potential PET-OMat"}, "values": {"refractive_index_at_long_wavelengths": 2.19, "electronic_permittivity": 4.8, "refractive_index_at_589_nm": 2.37, "refractive_index_at_589_nm_by_polarisation": {"across c": 2.32, "along c": 2.48}, "birefringence_at_long_wavelengths": 0.111, "birefringence_at_589_nm": 0.161, "abbe_number": null, "onset_of_direct_absorption_at_1_per_μm_eV": 2.33, "onset_above_band_gap_eV": 0.68, "onset_of_direct_absorption_at_10_per_μm_eV": 2.74, "direct_absorption_at_589_nm_per_μm": 0.16, "efficiency_of_an_ideal_solar_cell_0.5_μm_thick_by_direct_absorption_percent": 11.1}, "ground_state": {"method": "r²SCAN+rVV10", "program": "dft", "energy_above_hull_meV_per_atom": 0, "magnetic_order": "ferrimagnetic"}, "notes_on_the_results": {"notes": ["Every transition is moved up by 1.46 eV, which makes the least direct gap 1.98 eV, as in HSE06. The band gap in HSE06 is 1.65 eV, and without a phonon or the flip of a spin nothing is absorbed between the two.", "The transition across r²SCAN+rVV10's least direct gap, at Γ, is forbidden or nearly so: its Kane energy 2|p|²/m is under 0.01 eV. No transition at that point up to 3.0 eV higher has a mean Kane energy of 1 eV.", "Direct absorption that is under 1 per μm, but can still matter in a thick piece, begins at the least direct gap of 1.98 eV.", "Some polarisation reaches 1 per μm at 2.32 eV, and at 2.49 eV all of them do, a spread of 0.17 eV. By axis, it is first reached at 2.32 eV across c and 2.49 eV along c.", "Up to 9 eV, the mean ε₂, smoothed by 0.1 eV, has peaks of 2.9 at 3.2 eV, 2.3 at 3.7 eV, 2.8 at 4.9 eV and 8.5 at 7.6 eV.", "Light of 589 nm lies above the direct gap, so the index there is the real part of a complex one, which we haven't tested and which can change fast with the wavelength. The mean index rises by 0.1195 from 656 to 486 nm, for an Abbe number of 11.5, which doesn't count, since the crystal absorbs at or near those wavelengths.", "Sunlight (AM1.5G) offers 24.1 mA/cm² above the band gap of 1.65 eV, of which a film 500 nm thick on a mirror, with no reflection at its front, absorbs 9.1 by direct transitions. With only the radiative loss of a perfect absorber with that gap, a film's efficiency would be 11.1%. That is as uncertain as the absorption near the edge.", "The shift exceeds the gap that it corrects, so the strength of the absorption near the edge is uncertain. Where that absorption is strong, the index is uncertain too, even at long wavelengths. In a magnet one shift for all transitions is crude, and those within an ion's own shell, which colour many such crystals, are missing. Its magnetic order, with its orbitals, has less symmetry than the given structure, and so adds to any difference between polarisations. Domains, or warmth, would average that part out. If p, d or f levels of I form a band edge, spin–orbit coupling mixes them, which can brighten a weak or forbidden transition, though not one that parity forbids, and can shrink the spread between polarisations.", "The remaining notes are on the crystal's structure and ground state.", "In its magnetic order, a distortion shifts atoms by up to 0.02 Å, which is averaged out in the structure that is given."]}, "run_times": {"this_property": ["HSE06 single point with band energies (15 atoms, 24 k-points, bands at 2 k-points, spin-polarised): 2.3 min on 16 vCPUs (Intel Xeon).", "r²SCAN+rVV10 single point with independent-particle optics (15 atoms, 81 k-points, 206 bands, k·p interpolation between the k-points, spin-polarised): 2.6 min on 16 vCPUs (Intel Xeon).", "r²SCAN+rVV10 single point with independent-particle optics (15 atoms, 81 k-points, 1 k-point for the optics, 55 empty bands, spin-polarised): 2.5 min on 16 vCPUs (Intel Xeon).", "Together these used 2.0 vCPU-hours."]}}